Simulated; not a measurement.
{"formula": "C15H15BrO3", "space_group": "P2_1", "property": "electric field gradients and quadrupole couplings", "method": {"name": "r²SCAN+rVV10", "program": "dft", "known_error": "In our tests on 74 crystals, 83 quadrupole couplings of various elements lay typically 10% from the measured ones, and within 25% four times in five, though small ones can be far off."}, "notes": ["The gradients are for atoms at rest. Vzz is the tensor's principal value of largest size. A coupling is the size of eQVzz/h, for the isotope's tabulated quadrupole moment Q (Stone, IAEA, INDC(NDS)-0833, 2021). A site's number counts its element's sites in the structure's order.", "Our tests had no ²H. Where water or a CH₃, NH₃ or NH₄ group turns, a measured coupling is an average, and can be far smaller.", "The remaining notes are on the crystal's structure and ground state.", "In a crystal of molecules, the gap in r²SCAN+rVV10 was typically 35 to 45% narrower than by G₀W₀ in our tests."], "caution": "Some of these results are doubtful; see the notes after them.", "structure": {"cell": {"a": 10.248, "b": 4.644, "c": 14.018, "beta": 103.38}, "sites": [["C", "2a", 0.0537, 0, 0.1314], ["C", "2a", 0.0856, 0.6265, 0.9045], ["C", "2a", 0.0857, 0.7647, 0.7102], ["C", "2a", 0.0923, 0.8326, 0.6163], ["C", "2a", 0.1754, 0.5611, 0.7643], ["C", "2a", 0.1854, 0.6998, 0.5706], ["C", "2a", 0.1904, 0.7674, 0.4732], ["C", "2a", 0.2675, 0.4277, 0.7209], ["C", "2a", 0.2756, 0.4887, 0.6237], ["C", "2a", 0.2784, 0.6297, 0.4284], ["C", "2a", 0.2844, 0.0708, 0.1315], ["C", "2a", 0.3346, 0.1976, 0.2326], ["C", "2a", 0.3559, 0.1825, 0.0563], ["C", "2a", 0.3665, 0.3538, 0.5757], ["C", "2a", 0.3669, 0.4214, 0.4804], ["H", "2a", 0.014, 0.8765, 0.7429], ["H", "2a", 0.0244, 0.9922, 0.5759], ["H", "2a", 0.0819, 0.8606, 0.8948], ["H", "2a", 0.1188, 0.5788, 0.9828], ["H", "2a", 0.1221, 0.9299, 0.4343], ["H", "2a", 0.2792, 0.6804, 0.3532], ["H", "2a", 0.2748, 0.124, 0.2829], ["H", "2a", 0.2878, 0.8358, 0.1346], ["H", "2a", 0.3129, 0.0951, 0.9837], ["H", "2a", 0.3295, 0.4322, 0.2287], ["H", "2a", 0.3501, 0.4174, 0.0513], ["H", "2a", 0.4344, 0.1915, 0.6144], ["H", "2a", 0.4363, 0.3107, 0.4452], ["H", "2a", 0.4387, 0.1344, 0.2621], ["H", "2a", 0.4614, 0.1207, 0.0774], ["O", "2a", 0.0791, 0.7893, 0.1831], ["O", "2a", 0.1425, 0.1518, 0.0962], ["O", "2a", 0.1797, 0.4942, 0.8595], ["Br", "2a", 0.3882, 0.1594, 0.7965]], "relaxed_in": "r²SCAN+rVV10", "starting_structure": "a measured one from the Crystallography Open Database"}, "values": {"sites": {"C1": {"Vzz_1e21_V_per_m2": 3.53, "asymmetry": 0.96}, "C2": {"Vzz_1e21_V_per_m2": 3.92, "asymmetry": 0.37}, "C3": {"Vzz_1e21_V_per_m2": 2.1, "asymmetry": 0.59}, "C4": {"Vzz_1e21_V_per_m2": 3.02, "asymmetry": 0.12}, "C5": {"Vzz_1e21_V_per_m2": -3.1, "asymmetry": 0.39}, "C6": {"Vzz_1e21_V_per_m2": 2.45, "asymmetry": 0.28}, "C7": {"Vzz_1e21_V_per_m2": 2.95, "asymmetry": 0.32}, "C8": {"Vzz_1e21_V_per_m2": 3.51, "asymmetry": 0.45}, "C9": {"Vzz_1e21_V_per_m2": 2.41, "asymmetry": 0.4}, "C10": {"Vzz_1e21_V_per_m2": 2.78, "asymmetry": 0.19}, "C11": {"Vzz_1e21_V_per_m2": 5.19, "asymmetry": 0.09}, "C12": {"Vzz_1e21_V_per_m2": 0.74, "asymmetry": 0.16}, "C13": {"Vzz_1e21_V_per_m2": 0.74, "asymmetry": 0.45}, "C14": {"Vzz_1e21_V_per_m2": 2.54, "asymmetry": 0.37}, "C15": {"Vzz_1e21_V_per_m2": 3.12, "asymmetry": 0.13}, "H1": {"Vzz_1e21_V_per_m2": 2.82, "asymmetry": 0.1, "isotope": "2H", "quadrupole_coupling_size_MHz": 0.195, "highest_NQR_line_MHz": 0.151}, "H2": {"Vzz_1e21_V_per_m2": 2.86, "asymmetry": 0.07, "isotope": "2H", "quadrupole_coupling_size_MHz": 0.198, "highest_NQR_line_MHz": 0.152}, "H3": {"Vzz_1e21_V_per_m2": 2.58, "asymmetry": 0.08, "isotope": "2H", "quadrupole_coupling_size_MHz": 0.178, "highest_NQR_line_MHz": 0.137}, "H4": {"Vzz_1e21_V_per_m2": 2.64, "asymmetry": 0.09, "isotope": "2H", "quadrupole_coupling_size_MHz": 0.182, "highest_NQR_line_MHz": 0.141}, "H5": {"Vzz_1e21_V_per_m2": 2.82, "asymmetry": 0.07, "isotope": "2H", "quadrupole_coupling_size_MHz": 0.195, "highest_NQR_line_MHz": 0.149}, "H6": {"Vzz_1e21_V_per_m2": 2.91, "asymmetry": 0.07, "isotope": "2H", "quadrupole_coupling_size_MHz": 0.201, "highest_NQR_line_MHz": 0.154}, "H7": {"Vzz_1e21_V_per_m2": 2.8, "asymmetry": 0.02, "isotope": "2H", "quadrupole_coupling_size_MHz": 0.193, "highest_NQR_line_MHz": 0.146}, "H8": {"Vzz_1e21_V_per_m2": 2.67, "asymmetry": 0.06, "isotope": "2H", "quadrupole_coupling_size_MHz": 0.185, "highest_NQR_line_MHz": 0.142}, "H9": {"Vzz_1e21_V_per_m2": 2.8, "asymmetry": 0.03, "isotope": "2H", "quadrupole_coupling_size_MHz": 0.193, "highest_NQR_line_MHz": 0.147}, "H10": {"Vzz_1e21_V_per_m2": 2.81, "asymmetry": 0.05, "isotope": "2H", "quadrupole_coupling_size_MHz": 0.194, "highest_NQR_line_MHz": 0.148}, "H11": {"Vzz_1e21_V_per_m2": 2.8, "asymmetry": 0.03, "isotope": "2H", "quadrupole_coupling_size_MHz": 0.194, "highest_NQR_line_MHz": 0.146}, "H12": {"Vzz_1e21_V_per_m2": 2.89, "asymmetry": 0.07, "isotope": "2H", "quadrupole_coupling_size_MHz": 0.2, "highest_NQR_line_MHz": 0.154}, "H13": {"Vzz_1e21_V_per_m2": 2.85, "asymmetry": 0.06, "isotope": "2H", "quadrupole_coupling_size_MHz": 0.197, "highest_NQR_line_MHz": 0.151}, "H14": {"Vzz_1e21_V_per_m2": 2.78, "asymmetry": 0.03, "isotope": "2H", "quadrupole_coupling_size_MHz": 0.192, "highest_NQR_line_MHz": 0.145}, "H15": {"Vzz_1e21_V_per_m2": 2.77, "asymmetry": 0.02, "isotope": "2H", "quadrupole_coupling_size_MHz": 0.192, "highest_NQR_line_MHz": 0.145}, "O1": {"Vzz_1e21_V_per_m2": -14.8, "asymmetry": 0.05, "isotope": "17O", "quadrupole_coupling_size_MHz": 9.17, "highest_NQR_line_MHz": 2.75}, "O2": {"Vzz_1e21_V_per_m2": 14.7, "asymmetry": 0.41, "isotope": "17O", "quadrupole_coupling_size_MHz": 9.12, "highest_NQR_line_MHz": 2.65}, "O3": {"Vzz_1e21_V_per_m2": 18.0, "asymmetry": 0.67, "isotope": "17O", "quadrupole_coupling_size_MHz": 11.2, "highest_NQR_line_MHz": 3.12}, "Br": {"Vzz_1e21_V_per_m2": 74.7, "asymmetry": 0.13, "Vzz_axis": "towards a neighbouring C", "isotope": "79Br", "quadrupole_coupling_size_MHz": 558, "highest_NQR_line_MHz": 280}}}, "ground_state": {"method": "r²SCAN+rVV10", "program": "dft", "energy_above_hull_meV_per_atom": 192, "magnetic_order": "none"}, "notes_on_the_results": {"notes": ["Among the atoms of Br, Vzz lies along 2 different directions.", "By Löwdin's projections, Br's p orbital along the axis of Vzz holds 1.21 electrons, and the two across it 1.94 each on average. These counts move charge from anions to cations, so they compare only between sites with like neighbours, and to about 0.03 electron. In our tests such counts followed large changes of a gradient, but not always those of about 10%.", "Where the asymmetry is near 1, Vzz's sign and axis say little."]}, "run_times": {"this_property": ["r²SCAN+rVV10 single point with electric field gradients (68 atoms, 60 k-points): 25 s on 16 vCPUs (Intel Xeon).", "r²SCAN+rVV10 single point (68 atoms, 60 k-points): 55 s on 16 vCPUs (Intel Xeon).", "Together these used 21 vCPU-minutes."]}}